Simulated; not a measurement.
{"formula": "TiAgB", "space_group": "R3m", "property": "plasma frequency and Fermi velocity", "method": {"name": "r²SCAN", "program": "The DFT code and BoltzTraP2 26.3.1", "known_error": "In our tests on 28 metals, its plasma frequencies missed the measured ones by 13% in the median and were mostly too high, most of all in the magnets Fe and FeSn, at 1.7 and 2.6 times the measured."}, "notes": ["BoltzTraP2 interpolated the bands from 765 irreducible k-points. The sums over the Fermi surface are at 300 K, without spin–orbit coupling. The plasma frequency is Drude's, unscreened. All electrons are taken to have one mean free path λ, which isn't calculated. Correlations that make electrons heavier are left out."], "structure": {"cell": {"a": 3.009, "c": 30.168}, "sites": [["Ti", "3a", 0, 0, 0], ["Ti", "3a", 0, 0, 0.103], ["Ag", "3a", 0, 0, 0.2573], ["Ag", "3a", 0, 0, 0.5126], ["B", "3a", 0, 0, 0.3848], ["B", "3a", 0, 0, 0.7182]], "relaxed_in": "r²SCAN", "starting_structure": "a calculated one from the Alexandria database"}, "values": {"plasma_frequency_eV": 1.77, "rms_fermi_velocity_1e5_m_per_s": 1.95, "resistivity_times_mean_free_path_1e-16_ohm_m2": 36.5, "lowest_plasma_frequency_eV": 1.19, "highest_plasma_frequency_eV": 2.0, "resistivity_times_mean_free_path_along_best_axis_1e-16_ohm_m2": 28.9, "resistivity_times_mean_free_path_along_worst_axis_1e-16_ohm_m2": 78.1}, "ground_state": {"method": "r²SCAN", "program": "dft", "energy_above_hull_meV_per_atom": 81, "magnetic_order": "none"}, "notes_on_the_results": {"notes": ["The plasma frequency is 2.00 eV in the ab plane and 1.19 along c, with a root mean square of 1.77. On their own k-mesh, these sums have 0.41 states per eV and atom at the Fermi level.", "The resistivity times λ is 28.9 × 10⁻¹⁶ Ω m² in the ab plane and 78.1 along c, with a harmonic mean of 36.5."]}, "run_times": {"this_property": ["r²SCAN single point with band energies, 4 runs (6 atoms, 675 k-points): from 15 s (bands at 111 k-points) to 48 s (bands at 320 k-points) on 4 vCPUs (Intel Xeon), summing to 2.4 min.", "r²SCAN single point with band energies (6 atoms, 675 k-points, bands at 765 k-points): 15 s on 16 vCPUs (Intel Xeon).", "BoltzTraP2, band interpolation and Boltzmann transport, 3 runs (6 atoms, 5 bands): from 4 s (111 irreducible k-points) to 7 s (765 irreducible k-points) on 4 vCPUs (AMD EPYC), summing to 15 s.", "Together these used 15 vCPU-minutes."]}}